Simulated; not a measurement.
{"molecule": "WO(OMe)2", "what": "The cross section and rate for the ionisation of dimethoxooxotungsten by electrons, with its polarisability, in the gas", "formula": "C2H6O3W", "ligands": {"OMe": "methoxo"}, "about": "Each species is calculated as one molecule in vacuum, in its lowest form found. Molecules are chosen to fill series, and some have never been made.", "series": ["The ions of MO(OMe)2, in the gas", "The ions of W(O)X2, in the gas", "The ions of WOₙ(OMe)2, in the gas", "The ions of WO(OMe)ₙ, in the gas"], "method": {"structure": "The lowest form found of the neutral, a singlet, from starts that the learned potential OrbMol-v2 proposed. It was relaxed in ωB97X-D3(BJ), in PySCF.", "cross_section": "The binary-encounter-Bethe (BEB) model of Kim and Rudd (Phys. Rev. A 50, 3954), a formula with no fitted constant, on the binding and kinetic energies of Hartree–Fock orbitals from PySCF 2.15.1. Those are in def2-TZVP. The level with the largest share (99%) of the orbital that ωB97X-D3(BJ)'s ion lacks is moved to ωB97M-V's vertical ionisation energy, as is any that lies above that, and the others keep Hartree–Fock's energies, which are often too deep. The rates depend strongly on those levels, so they're rougher than the peak. It's the total over all the ions that a collision gives, but leaves out excitation followed by autoionisation. Orbitals of like energies are listed together. Atoms beyond Ne have that basis uncontracted, and SBKJC core potentials, after Huo and Kim (Chem. Phys. Lett. 319, 576). Ionisation from those cores is left out.", "on_G₀W₀'s_levels": "The same sum, on ωB97X-D3(BJ)'s orbitals in that basis, with their binding energies from PySCF's G₀W₀ (density-fitted, by analytic continuation), and with no level moved. Each estimates a band of the photoelectron spectrum, without spin–orbit coupling, though beyond about 20 eV a real band often breaks up into satellites. Levels that DFT puts deeper than 40 eV only keep DFT's energies, and are marked so. A level's make-up is Löwdin's, in the free atoms' orbitals.", "dipole_and_polarisability": "ωB97M-V without its VV10 term, in PySCF, with all electrons in x2c-TZVPPall and diffuse functions. The polarisability is the electronic part alone, from the dipole in small static fields."}, "checks_against_measurements": ["On 1 measured peak cross section of a transition metal's compound, BEB on Hartree–Fock's levels is off by 0.30 Å² (2.0%), but that is too few to judge. BEB on G₀W₀'s levels is off by 9.7%.", "The rates, and the cross sections away from the peak, aren't checked.", "On 23 measured first photoelectron bands of transition metals' compounds (mostly closed shells), G₀W₀ is off by a mean of 0.25 eV (2.6%) and at most 0.7 eV, which passes the limit of 5% that was set beforehand. Their deeper levels aren't checked.", "On 16 measured polarisabilities (of hydrides, halides, three metallocenes and OsO4), ωB97M-V is off by a mean of 0.31 Å³ (3.6%), which passes the limit of 6% that was set beforehand, as do its trends. It had no case like this one, so this counts as unchecked."], "vertical_ionisation_energy_eV": {"ωB97M-V": 7.52, "PBE0-D3(BJ)": 7.28, "r²SCAN-D4": 7.13, "B2GP-PLYP-D3(BJ)": 7.29, "CCSD(T)": 7.4}, "Hartree–Fock_orbitals_[binding_eV,kinetic_eV,electrons]": [[8.5, 35.4, 2, "moved to the ionisation energy"], [12.8, 53.3, 4], [13.4, 55.5, 4], [13.5, 48.5, 4], [15.0, 54.6, 2], [17.6, 35.9, 6], [17.6, 44.2, 2], [18.2, 51.1, 2], [18.7, 47.2, 2], [25.6, 44.3, 4], [33.0, 81.7, 2], [36.8, 72.3, 4], [55.2, 50.0, 4], [56.1, 49.2, 2], [95.7, 36.7, 2], [307.4, 436.0, 4], [559.8, 794.5, 6]], "BEB_cross_section_Å²": {"8 eV": 0.115, "10 eV": 0.616, "12 eV": 1.06, "15 eV": 2.12, "20 eV": 4.7, "30 eV": 9.04, "50 eV": 12.9, "70 eV": 14.1, "100 eV": 14.1, "200 eV": 11.7, "500 eV": 7.17, "1000 eV": 4.41}, "its_peak": {"eV": 84, "Å²": 14.3}, "BEB_rate_coefficient_for_Maxwellian_electrons_m³_per_s": {"kT = 2 eV": {"value": 6.6e-16, "with_the_methods'_highest_and_lowest_ionisation_energies": [6.6e-16, 8.5e-16]}, "kT = 3 eV": {"value": 3.7e-15, "with_the_methods'_highest_and_lowest_ionisation_energies": [3.7e-15, 4.3e-15]}, "kT = 5 eV": {"value": 1.9e-14, "with_the_methods'_highest_and_lowest_ionisation_energies": [1.9e-14, 2.1e-14]}, "kT = 10 eV": {"value": 9.4e-14, "with_the_methods'_highest_and_lowest_ionisation_energies": [9.4e-14, 9.8e-14]}}, "on_G₀W₀'s_levels": {"G₀W₀_levels_[binding_eV,kinetic_eV,electrons,make-up]": [[7.2, 33.1, 2, "62% W 5d, 33% W 6s"], [11.5, 56.5, 4, "74% O 2p"], [12.0, 58.9, 4, "77% O 2p"], [12.4, 50.6, 4, "58% O 2p, 22% W 5d"], [13.4, 54.2, 2, "49% O 2p"], [16.1, 41.8, 2, "41% O 2p, 35% C 2p"], [16.2, 34.7, 6, "46% C 2p, 27% O 2p"], [16.8, 50.3, 4, "48% O 2p, 24% C 2p"], [22.9, 46.6, 4, "36% C 2s, 30% H 1s"], [27.6, 83.2, 2, "81% O 2s"], [31.3, 72.6, 4, "66% O 2s"], [49.1, 50.5, 2, "99% W 5p", "DFT's"], [50.3, 49.4, 4, "94% W 5p", "DFT's"], [85.6, 37.2, 2, "97% W 5s", "DFT's"], [281.3, 435.6, 4, "99% C 1s", "DFT's"], [523.6, 793.8, 6, "100% O 1s", "DFT's"]], "BEB_cross_section_Å²": {"8 eV": 0.228, "10 eV": 0.801, "12 eV": 1.37, "15 eV": 3.09, "20 eV": 6.38, "30 eV": 11.2, "50 eV": 15.4, "70 eV": 16.5, "100 eV": 16.3, "200 eV": 13.4, "500 eV": 8.08, "1000 eV": 4.96}, "its_peak": {"eV": 80, "Å²": 16.6}, "BEB_rate_coefficient_for_Maxwellian_electrons_m³_per_s": {"kT = 2 eV": 9.3e-16, "kT = 3 eV": 5.1e-15, "kT = 5 eV": 2.6e-14, "kT = 10 eV": 1.2e-13}, "agreement": "Its first level, at 7.19 eV, is 4% below ωB97M-V's vertical ionisation energy without its spin–orbit shift. Its peak is 16% above that on Hartree–Fock's levels, and its rate at kT = 3 eV is 39% above theirs."}, "in_ωB97M-V": {"dipole_moment_D": 2.51, "mean_polarisability_Å³": 12.5}, "atoms_in_ωB97X-D3(BJ)_Å": "W 0.000 0.000 0.000; O 0.963 -0.198 -1.372; C 1.580 -1.558 2.213; O 0.597 -0.787 1.553; H 2.370 -1.851 1.518; H 2.006 -0.965 3.025; H 1.106 -2.451 2.626; C -2.410 1.726 -1.029; O -1.545 0.980 -0.200; H -2.494 2.740 -0.630; H -3.394 1.253 -1.027; H -2.025 1.765 -2.050", "run_times": ["ωB97X-D3(BJ) relaxations of a neutral species, with its vibrations, and its single points in four functionals and with spin–orbit coupling, and its ions at that structure, its Hartree–Fock orbitals and its dipole in small fields, in PySCF (12 atoms): 880 s on 8 vCPUs (AMD EPYC).", "ωB97X-D3(BJ) single points of a neutral and its cation, with the neutral's Hartree–Fock orbitals and G0W0 levels, in PySCF (12 atoms): 42 s on 8 vCPUs (AMD EPYC)."]}